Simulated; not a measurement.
{"formula": "RbSb2Te4", "space_group": "P-1", "property": "Mössbauer parameters", "of": {"nucleus": "121Sb"}, "method": {"name": "r²SCAN+rVV10", "program": "dft", "known_error": "In our tests its isomer shifts missed 16 measured ones by 0.5 mm/s on average, and its quadrupole couplings missed 83 measured ones of various elements, three of them Sb's, by 10% in the median."}, "notes": ["The parameters are for atoms at rest. Velocities are for the γ ray of 37.13 keV. The coupling is eQVzz, for the ground level's tabulated quadrupole moment Q of −543 mb (Stone, IAEA, INDC(NDS)-0833, 2021). A site's number counts its element's sites in the structure's order.", "The isomer shift is against InSb, from the density at the nucleus by a straight line that is fitted to the measured shifts of 16 sites. In our tests that line put InSb itself at +0.47 mm/s, and not at zero. How well it ranks similar crystals hasn't been tested.", "Spin–orbit coupling is left out, which can move the gradients at and beside Sb and Te. In our tests it moved some heavy elements' by next to nothing, and Bi's in Bi₂Se₃ by over half.", "The remaining notes are on the crystal's structure and ground state.", "Without spin–orbit coupling, a narrow gap in r²SCAN+rVV10 of a compound of Sb, Te, Hg or Tl can be too wide as well as too narrow."], "structure": {"cell": {"a": 6.89, "b": 7.511, "c": 10.242, "alpha": 80.34, "beta": 84.56, "gamma": 73.98}, "sites": [["Rb", "2i", 0.1685, 0.1902, 0.0561], ["Sb", "2i", 0.1579, 0.194, 0.5315], ["Sb", "2i", 0.4524, 0.6041, 0.6582], ["Te", "2i", 0.0882, 0.4959, 0.709], ["Te", "2i", 0.2226, 0.8597, 0.3773], ["Te", "2i", 0.3386, 0.9409, 0.7662], ["Te", "2i", 0.3871, 0.6137, 0.092]], "relaxed_in": "r²SCAN+rVV10", "starting_structure": "a guess, made by putting other elements into another crystal's structure, and relaxing or resizing it with learned potentials"}, "values": {"sites": {"Sb1": {"isomer_shift_mm_per_s": -5.23, "quadrupole_coupling_mm_per_s": 8.02, "Vzz_1e21_V_per_m2": -18.3, "asymmetry": 0.12, "Vzz_axis": "towards a neighbouring Te"}, "Sb2": {"isomer_shift_mm_per_s": -4.47, "quadrupole_coupling_mm_per_s": 6.94, "Vzz_1e21_V_per_m2": -15.8, "asymmetry": 0.53, "Vzz_axis": "at 62° to its shortest bond (to Te)"}}, "mean_isomer_shift_mm_per_s": -4.85}, "ground_state": {"method": "r²SCAN+rVV10", "program": "dft", "energy_above_hull_meV_per_atom": 0, "magnetic_order": "none"}, "notes_on_the_results": {"notes": ["By Löwdin's projections, Sb1's valence shell holds 1.89 s and 2.78 p electrons, of which the p orbital along the axis of Vzz holds 1.01 electrons, and the two across it 0.88 each on average; Sb2's valence shell holds 1.86 s and 2.83 p electrons, of which the p orbital along the axis of Vzz holds 1.05 electrons, and the two across it 0.89 each on average. These counts move charge from anions to cations, so they compare only between sites with like neighbours, and to about 0.03 electron. In our tests an imbalance of under 0.2 electron followed the gradient poorly. In a few test crystals an s electron was worth about −19 mm/s of shift, and a p electron +1."]}, "run_times": {"this_property": ["r²SCAN+rVV10 single point with electric field gradients (14 atoms, 90 k-points): 27 s on 16 vCPUs (Intel Xeon).", "r²SCAN+rVV10 single point (14 atoms, 90 k-points): 38 s on 16 vCPUs (Intel Xeon).", "Together these used 17 vCPU-minutes."]}}